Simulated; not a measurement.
{"formula": "ZnO", "space_group": "P6_3mc", "property": "relaxed structure and ground state", "method": {"name": "HSEsol", "program": "dft", "in_general": "The crystal is relaxed with density functional theory in a plane-wave PAW code, using HSEsol, a hybrid of PBEsol with a quarter of exact exchange at short range, with spin. DFT starts from a learned potential's guess (PET-MAD or PET-OMat) where that lies near the starting structure, and from the starting structure too where the guess goes far. A few collinear magnetic orders are tried wherever a moment survives, and the relaxation keeps the starting symmetry unless such an order lowers it. All this is at 0 K, for perfectly ordered crystals, without zero-point energy, spin–orbit coupling, a Hubbard U or long-range dispersion forces. Here r²SCAN relaxes each crystal first and searches its magnetic orders. HSEsol then relaxes it again on a coarser k-mesh, and its energy is corrected to the usual mesh by the change that r²SCAN shows between the two. In HSE06, where we tested it, that leaves an error of about 2 meV per atom in an insulator, and up to 20 in a metal. Where both functionals give a crystal no moments and a gap of over 0.15 eV, and r²SCAN shows that the coarser mesh displaces its structure, that is corrected in the same way.", "caveats": ["HSEsol keeps HSE06's screening length, which HSE06's authors chose partly by its agreement with 13 solids' measured band gaps, and this crystal may have been among them."]}, "structure": {"cell": {"a": 3.215, "c": 5.167}, "sites": [["Zn", "2b", "1/3", "2/3", 0], ["O", "2b", "1/3", "2/3", 0.3804]], "relaxed_in": "HSEsol", "starting_structure": "a measured one from the Crystallography Open Database", "before_relaxation": {"space_group": "P6_3mc", "cell": {"a": 3.249, "c": 5.206}, "sites": [["Zn", "2b", "1/3", "2/3", 0], ["O", "2b", "1/3", "2/3", 0.379]]}}, "values": {"volume_Å3_per_atom": 11.57, "density_g_per_cm3": 5.84, "formation_energy_eV_per_atom": -1.596, "band_gap_eV": 2.47, "least_direct_gap_eV": 2.47, "magnetic_order": "none"}, "measured": ["Measured at 298 K: a = 3.249 Å and c = 5.206 Å (Schreyer et al., Journal of Applied Crystallography, 2014; COD 2300450). The relaxed volume is 2.8% smaller. In the measured cell, the relaxed fractional coordinates put every atom within 0.01 Å of its measured place."], "notes_on_the_results": {"notes": ["Relaxed ZnO: space group P6_3mc, 4 atoms in the primitive cell, 11.57 Å³ per atom, 5.84 g/cm³", "Neighbours: Zn has 4 O (3 at 1.96 and 1 at 1.97 Å) [ZnO₄ tetrahedron]. O has 4 Zn (3 at 1.96 and 1 at 1.97 Å). The shortest Zn–Zn distance is 3.18 Å.", "Formation energy: −1.596 eV per atom, from hcp Zn (space group P6_3/mmc) and O₂ molecules.", "Magnetism: no moments.", "r²SCAN had relaxed the crystal to 11.81 Å³ per atom.", "Band gap (HSEsol): 2.47 eV, direct, at Γ. On this structure r²SCAN's gap is 1.27 eV, and direct."]}, "run_times": {"this_calculation": ["r²SCAN single point, 4 runs (4 atoms): from 1 s (144 k-points) to 11 s (245 k-points, spin-polarised) on 4 vCPUs (Intel Xeon), summing to 18 s.", "r²SCAN relaxation (4 atoms, 245 k-points, 4 steps): 8 s on 4 vCPUs (Intel Xeon).", "HSEsol relaxation (4 atoms, 144 k-points, 4 steps): 44 s on 16 vCPUs (Intel Xeon).", "r²SCAN single point with band energies, 2 runs (4 atoms, 245 k-points): 1 s (bands at 3 k-points) and 3 s (bands at 125 k-points) on 4 vCPUs (Intel Xeon).", "HSEsol single point (4 atoms, 486 k-points): 26 s on 16 vCPUs (Intel Xeon).", "Together these used 21 vCPU-minutes."]}}